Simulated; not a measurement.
{"formula": "Sr2YPt4Sn3", "space_group": "P-4m2", "property": "Bader charges", "method": {"name": "r²SCAN, with Bader's analysis of the density", "program": "our DFT code", "known_error": "In our tests on over 100 crystals, our DFT code's and VASP's mean charges of an element differed by 0.01 e in the median, and by about 0.3 e at most, in perchlorates, where our DFT code's match a calculation with all the electrons."}, "notes": ["Sites are numbered by element in the order of the structure's list, and are given only where an element's atoms differ by 0.05 e or more.", "A Bader charge is not an oxidation state: in a salt it's usually smaller, and in an alloy it also counts how the atoms share the space.", "Our own script averages the atoms' charges, and gives any maximum of the density on a bond between two like atoms of a non-metal or metalloid to those atoms.", "Electrons between the atoms, as in an electride, count as an atom's unless the density has a maximum there.", "The values leave out spin–orbit coupling."], "values": {"mean_charges_e": {"Sr": 1.43, "Y": 1.65, "Pt": -1.39, "Sn": 0.35}, "charges_of_unlike_sites_e": {"Pt1": -1.07, "Pt2": -1.09, "Pt3": -1.7, "Sn1": 0.01, "Sn2": 0.52}, "mean_basin_volumes_Å3": {"Sr": 19.6, "Y": 16.3, "Pt": 29.1, "Sn": 22.6}}, "structure": {"cell": {"a": 4.645, "c": 11.096}, "sites": [["Sr", "2g", 0, 0.5, 0.2706], ["Y", "1a", 0, 0, 0], ["Pt", "1c", 0.5, 0.5, 0.5], ["Pt", "1d", 0, 0, 0.5], ["Pt", "2g", 0, 0.5, 0.8571], ["Sn", "1b", 0.5, 0.5, 0], ["Sn", "2g", 0, 0.5, 0.6203]], "relaxed_in": "r²SCAN", "starting_structure": "a calculated one from the Alexandria database"}, "ground_state": {"method": "r²SCAN", "program": "our DFT code", "energy_above_hull_meV_per_atom": 55, "magnetic_order": "none"}, "run_times": {"this_property": ["Our DFT code, r²SCAN single point with Bader charges (10 atoms, 384 k-points): 48 s on 4 vCPUs (AMD EPYC)."]}}